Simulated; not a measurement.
{"formula": "Hf3Ti", "space_group": "Pmm2", "property": "optical response and colour of a metal", "method": {"name": "r²SCAN", "program": "dft", "known_error": "In our tests on 21 metals, its reflectance near 633 nm missed the measured one by 4 percentage points in the median, but by 19 to 28 in copper, TiN and AuAl₂, and in an earlier test by 38 in VN."}, "notes": ["The spectrum is that of independent particles, without local fields or spin–orbit coupling. The free electrons' damping isn't calculated, but taken as 0.1 eV. The transitions between bands are smeared by 0.1 eV, and their lifetimes, which would smooth peaks and dips, are left out.", "A reflectance is a flat surface's at normal incidence, and the colour is that of its mirror reflection in daylight. They and ε are means over polarisations. The film is free-standing and has that mean ε, and the sunlight is AM1.5G. The sphere is far smaller than the wavelength, and a value for a range is a mean over photon energy. The dip is the lowest clear local minimum from 390 to 750 nm, and its place is only rough.", "The lowest plasmon is taken as the first energy at which ε₁ rises through zero with an ε₂ under 2, or under 5 if that zero is sharp. The strongest peak of energy loss can lie far higher. Over 8 eV ε₁ often grazes zero, so the plasmon can be many eV wide, and another zero could have counted. Its energy hasn't been tested against measurement."], "structure": {"cell": {"a": 3.15, "b": 4.944, "c": 5.433}, "sites": [["Hf", "1a", 0, 0, 0], ["Hf", "1b", 0, 0.5, 0.3417], ["Hf", "1c", 0.5, 0, 0.5102], ["Ti", "1d", 0.5, 0.5, 0.8376]], "relaxed_in": "r²SCAN", "starting_structure": "a calculated one from the Alexandria database"}, "values": {"unscreened_plasma_energy_of_free_electrons_eV": 3.87, "polarisation_of_plasmon_and_onset": "none, as they are those of the mean ε", "lowest_plasmon_eV": 16.46, "interband_onset_eV": null, "reflectance_percent": {"450 nm": 56, "550 nm": 60, "633 nm": 57, "650 nm": 56}, "permittivity_at_633_nm": {"ε1": 3.1, "ε2": 30}, "dip_in_reflectance": {"wavelength_nm": 690, "reflectance_percent": 55}, "interband_ε2": {"0.5 eV": 18, "0.75 eV": 39, "1 eV": 40, "1.25 eV": 32, "1.5 eV": 28, "2 eV": 29, "3 eV": 17, "5 eV": 7.9}, "colour_CIELAB": {"L*": 82, "a*": -3, "b*": 3, "C*": 4}, "sunlight_absorbed_by_an_opaque_piece_percent": 41, "daylight_through_a_10_nm_film_percent": 17, "width_of_hyperbolic_range_eV": 0.0, "absorption_of_a_small_sphere_in_water_um2_per_um3": {"400 to 700 nm": 12, "700 to 1350 nm": 4.1}, "mean_interband_ε2_from_800_to_2500_nm": 34}, "ground_state": {"method": "r²SCAN", "program": "dft", "energy_above_hull_meV_per_atom": 43, "magnetic_order": "none"}, "notes_on_the_results": {"notes": ["The mean ε₁ first rises through zero at 0.55 eV, but with an ε₂ of 30 that is too damped to count as a plasmon. The lowest zero that is sharp, or has little loss, is the plasmon at 16.46 eV. By axis, the lowest plasmons are: 7.95 eV (a zero at 0.64 eV is too damped) along a, none under 8 eV (a zero at 0.45 eV is too damped) along b and none under 8 eV (a zero at 0.62 eV is too damped) along c.", "Up to 8 eV, the mean ε₂ of the transitions between bands has a local peak of 47 at 0.9 eV. It is already over 1 at 0.3 eV, the lowest energy that is looked at, so no onset is given. A clear window, in which it stays under 1 just above the plasmon, is looked for only where the plasmon lies under 5 eV.", "At 633 nm, by axis, ε is 6.3 + 24i along a, −4.8 + 42i along b and 7.7 + 24i along c. Depending on the polarisation, it reflects 53% along a, 67% along b and 53% along c, a contrast of 14 points.", "The absorption of a small sphere of it in water has no strong, clear peak between 0.5 and 5 eV, but rises to 68 μm² per μm³ by 5 eV. The sphere's plasmon needs ε₁ near −3.5 and a small ε₂.", "From 0.88 eV to 1.42 eV, ε₁ is negative for one polarisation and positive for another, and that is the widest of several such stretches. But to count as hyperbolic it has to be larger in size than ε₂ in both, and no such range is 0.05 eV wide. Within that stretch it comes nearest at 1.12 eV, where ε is 14 + 32i along a, −17 + 44i along b and 14 + 32i along c.", "The remaining notes are on the crystal's structure and ground state.", "Another structure of this formula, one from OQMD in space group P6_3/mmc, lies 11 meV per atom below the crystal."]}, "run_times": {"this_property": ["r²SCAN single point with independent-particle optics (4 atoms, 672 k-points, 168-point k-mesh for the optics, 93 bands, k·p interpolation between the k-points): 48 s on 4 vCPUs (Intel Xeon)."]}}